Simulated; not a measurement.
{"material": "amorphous La₆₀Al₂₁Hf₁₉ oxide", "family": "amorphous high-κ oxides", "design": {"base": "La", "second": "Al", "second_percent": 21, "third": "Hf", "third_percent": 19, "fourth": null, "fourth_percent": 0, "nitrogen": 0}, "nominal_atomic_percent": {"Al": 8.09, "Hf": 7.32, "La": 23.12, "O": 61.46}, "method": "One cell of this glass, which learned potentials quenched from the melt and DFT then relaxed. One cell's values scatter about the glass's. Springs kept the hot anions from pairing. So fast a quench leaves more disorder than a real glass has, and the composition may really crystallise or unmix. VASP then calculated the cells in r²SCAN+rVV10 at one k-point, without spin. A cell counts as relaxed if no force is over 0.15 eV/Å. A learned potential proposes how the ions follow a strain or a field, and directions in which it slides are pinned. That can leave one cell's modulus a fifth too high. The moduli are Voigt's averages, an upper bound. Neighbours are counted within 1.32 times the cation's usual distance to its three nearest anions, and their means are over the cations. The mean bond length averages each kind of bond's median. The formation energy is from the elements' crystals and molecules, whose runs had their own cutoff and k-meshes, with no correction. The electrons' responses are plain r²SCAN's. The spectrum is of independent electrons on a finer mesh, with the empty bands raised by HSE06's shift. Tauc's line is fitted where α is 30,000 to 200,000 per cm, and no gap is given where it ends well below the cells' lowest transitions. The index is at 633 nm, from ε∞ in a finite field, with that spectrum's dispersion.", "check_against_measurements": {"summary": "Against measurements on dense films and bulk glasses of oxides and oxynitrides, this method's mean error, and its root-mean-square error in a change, were: density 1% low and 5% (45 cases); Young's modulus 18% low and 21% (29 cases); index 1% high and 3% (34 cases); dielectric constant κ 3% low and 37% (76 cases); Tauc gap 13% low and 23% (31 cases, and 1 with no value). Over amorphous materials of all sorts, they were 1% high and 2% for 50 bond lengths, and 1% high and 13% for 53 coordination numbers. No formation energy or thermal conductivity was compared.", "properties": {"density": {"bar": "met", "least_change_taken_as_resolved": "12%"}, "Young's modulus": {"bar": "missed, with an error in a change of 21% (23% among films), against a bar of 11% and 64% for predicting no change", "least_change_taken_as_resolved": "26%"}, "refractive index": {"bar": "missed, with an error in a change of 4.1% among films, against a bar of 3.5% and 19% for predicting no change", "least_change_taken_as_resolved": "7%"}, "dielectric constant κ": {"bar": "missed, with an error in a change of 37% (45% among films), against a bar of 15% and 90% for predicting no change", "least_change_taken_as_resolved": "57%"}, "Tauc gap": {"bar": "missed, with an error in a change of 23%, against a bar of 9% and 39% for predicting no change", "least_change_taken_as_resolved": "26%"}, "mean bond length": {"bar": "missed, with an error in a change of 2.7% among films, against a bar of 2% and 22% for predicting no change", "least_change_taken_as_resolved": "4%"}, "mean coordination number": {"bar": "missed, with an error in a change of 13% (15% among films), against a bar of 10% and 69% for predicting no change", "least_change_taken_as_resolved": "17%"}}}, "known_limit": "In the comparison with measurements, five of nine films with much La or Zr had a calculated κ of 1.6 to 1.8 times the measured one, though two of LaLuO₃ had a third too little. So a rise in κ that comes from adding either may not be real.", "atoms_in_the_cell": {"Al": 8, "Hf": 7, "La": 24, "O": 62}, "density_g_per_cm3": 6.46, "youngs_modulus_gpa": 100.028, "mean_coordination": 6.154, "mean_bond_length_angstrom": 2.321, "formation_energy_ev_per_atom": -3.66, "static_dielectric_constant": 21.338, "refractive_index": 2.02, "tauc_gap_ev": 5.44, "bulk_modulus_gpa": 97.691, "shear_modulus_gpa": 37.623, "electronic_dielectric_constant": 3.969, "hse06_gap_between_levels_at_gamma_ev": 5.066, "failures": [], "structure_from_the_learned_potential": {"cubic_cell_side_angstrom": 11.444, "positions_angstrom": {"Al": [[7.416, 10.004, 6.28], [5.992, 3.145, 0.973], [3.421, 9.071, 4.175], [10.874, 2.998, 4.009], [1.786, 7.64, 8.585], [4.252, 0.906, 1.45], [3.063, 4.91, 7.573], [5.424, 11.121, 4.059]], "Hf": [[0.104, 5.074, 9.83], [11.388, 0.948, 10.091], [7.52, 6.082, 0.467], [0.366, 2.856, 6.774], [9.014, 3.176, 8.395], [4.563, 7.37, 6.237], [6.793, 8.11, 8.762]], "La": [[3.341, 10.257, 9.882], [2.85, 2.433, 9.513], [8.241, 0.481, 2.331], [1.824, 7.475, 0.907], [1.624, 5.899, 5.009], [7.588, 4.052, 4.125], [1.881, 3.638, 1.339], [7.856, 11.369, 9.786], [9.737, 6.028, 6.582], [9.832, 9.117, 0.254], [4.602, 5.985, 2.694], [10.283, 6.043, 2.33], [3.924, 2.823, 4.41], [4.338, 5.946, 10.33], [5.71, 9.214, 0.835], [5.73, 1.275, 7.153], [6.26, 4.812, 7.324], [1.001, 0.0, 1.956], [9.691, 0.415, 5.476], [7.593, 7.985, 4.031], [2.214, 10.993, 6.449], [11.227, 8.989, 4.131], [10.59, 9.141, 7.872], [9.625, 3.094, 0.454]], "O": [[9.297, 6.923, 0.254], [0.975, 1.522, 8.242], [7.649, 11.345, 7.366], [5.639, 0.611, 2.577], [7.903, 10.436, 0.61], [6.728, 7.118, 1.96], [0.531, 9.391, 1.074], [4.376, 0.507, 5.22], [0.491, 3.069, 10.602], [11.232, 3.558, 2.404], [2.052, 4.864, 9.175], [9.438, 1.746, 9.812], [6.103, 4.662, 0.05], [1.806, 0.555, 10.784], [7.877, 6.628, 7.951], [3.957, 10.799, 0.678], [0.352, 1.794, 4.971], [7.475, 2.136, 0.885], [4.594, 2.23, 0.314], [10.555, 10.631, 9.722], [4.367, 4.067, 8.567], [2.888, 1.566, 2.398], [6.034, 6.576, 5.008], [11.434, 7.49, 5.922], [7.082, 2.637, 8.517], [9.493, 8.301, 2.659], [3.427, 7.311, 4.272], [0.808, 7.009, 3.078], [2.753, 7.792, 10.067], [4.986, 9.512, 3.483], [8.936, 9.228, 5.84], [5.13, 6.907, 8.16], [10.322, 11.119, 3.274], [8.37, 4.719, 1.77], [5.614, 3.694, 2.685], [3.224, 5.283, 0.772], [5.936, 2.996, 5.61], [11.419, 10.524, 6.171], [0.386, 5.578, 0.333], [4.127, 5.274, 6.115], [1.997, 10.016, 3.832], [11.158, 4.31, 5.175], [2.565, 6.704, 7.296], [4.074, 7.725, 1.189], [2.727, 4.48, 3.41], [2.246, 3.588, 6.647], [9.462, 4.484, 9.993], [3.605, 9.187, 5.961], [8.455, 9.168, 9.208], [1.636, 9.389, 8.202], [7.078, 10.881, 4.716], [3.746, 0.585, 8.299], [6.424, 7.287, 10.628], [0.136, 7.036, 8.998], [8.839, 6.052, 4.359], [10.939, 4.297, 7.917], [5.755, 9.857, 9.798], [6.253, 8.819, 6.79], [9.976, 1.942, 7.121], [10.652, 0.887, 0.628], [8.383, 4.155, 6.615], [9.201, 2.339, 3.874]]}}, "structure_relaxed_by_dft": {"cubic_cell_side_angstrom": 11.418, "positions_angstrom": {"Al": [[7.414, 9.966, 6.258], [5.977, 3.128, 0.949], [3.416, 9.058, 4.167], [10.851, 2.985, 4.007], [1.788, 7.633, 8.571], [4.241, 0.895, 1.443], [3.055, 4.904, 7.563], [5.43, 11.092, 4.039]], "Hf": [[0.092, 5.08, 9.818], [11.368, 0.958, 10.07], [7.52, 6.059, 0.436], [0.353, 2.851, 6.761], [8.983, 3.19, 8.381], [4.549, 7.355, 6.208], [6.751, 8.109, 8.737]], "La": [[3.307, 10.249, 9.883], [2.844, 2.446, 9.484], [8.24, 0.465, 2.31], [1.827, 7.448, 0.914], [1.62, 5.886, 5.01], [7.573, 4.054, 4.118], [1.876, 3.607, 1.333], [7.862, 11.36, 9.762], [9.696, 6.028, 6.565], [9.824, 9.106, 0.249], [4.594, 5.952, 2.689], [10.253, 6.043, 2.325], [3.91, 2.809, 4.398], [4.339, 5.926, 10.305], [5.695, 9.182, 0.819], [5.723, 1.244, 7.134], [6.233, 4.805, 7.293], [1.008, 0.011, 1.954], [9.651, 0.42, 5.474], [7.559, 7.985, 4.005], [2.195, 10.982, 6.446], [11.192, 8.968, 4.143], [10.558, 9.109, 7.869], [9.608, 3.083, 0.463]], "O": [[9.294, 6.91, 0.231], [0.96, 1.506, 8.234], [7.668, 11.313, 7.329], [5.636, 0.597, 2.554], [7.869, 10.389, 0.605], [6.723, 7.084, 1.943], [0.562, 9.382, 1.038], [4.37, 0.499, 5.194], [0.49, 3.074, 10.578], [11.202, 3.535, 2.397], [2.043, 4.869, 9.163], [9.438, 1.758, 9.777], [6.107, 4.638, 0.022], [1.804, 0.582, 10.802], [7.853, 6.621, 7.937], [3.928, 10.755, 0.696], [0.377, 1.791, 4.962], [7.457, 2.116, 0.855], [4.567, 2.217, 0.3], [10.52, 10.619, 9.701], [4.361, 4.079, 8.562], [2.883, 1.556, 2.397], [6.032, 6.524, 4.995], [11.417, 7.47, 5.936], [7.061, 2.611, 8.499], [9.46, 8.305, 2.65], [3.423, 7.298, 4.27], [0.801, 7.002, 3.084], [2.757, 7.785, 10.049], [4.998, 9.476, 3.485], [8.924, 9.173, 5.824], [5.114, 6.898, 8.139], [10.292, 11.096, 3.279], [8.351, 4.705, 1.756], [5.595, 3.669, 2.66], [3.226, 5.245, 0.761], [5.922, 2.977, 5.596], [11.375, 10.508, 6.178], [0.389, 5.56, 0.35], [4.099, 5.251, 6.089], [1.991, 10.002, 3.815], [11.122, 4.296, 5.177], [2.564, 6.692, 7.283], [4.068, 7.687, 1.201], [2.706, 4.469, 3.406], [2.245, 3.559, 6.67], [9.419, 4.494, 9.985], [3.596, 9.175, 5.95], [8.432, 9.155, 9.17], [1.634, 9.378, 8.19], [7.084, 10.848, 4.691], [3.729, 0.598, 8.27], [6.412, 7.271, 10.594], [0.14, 7.037, 9.001], [8.829, 6.05, 4.337], [10.909, 4.297, 7.915], [5.727, 9.835, 9.752], [6.229, 8.803, 6.744], [9.946, 1.95, 7.108], [10.601, 0.873, 0.64], [8.361, 4.143, 6.592], [9.176, 2.339, 3.878]]}}, "run_times": ["melt and quench on the learned potential PET-MAD-S 1.6 (with VASP's single points, to correct its pressure), 6 runs (96 to 101 atoms): 5,032 to 9,600 s each on 4 vCPUs (AMD EPYC, Intel Xeon).", "r²SCAN+rVV10 relaxation in VASP, 6 runs (96 to 101 atoms): 751 to 2,439 s each on 16 vCPUs (AMD EPYC, Intel Xeon).", "r²SCAN response to a field in VASP, 4 runs (96 to 101 atoms): 2,713 to 3,928 s each on 16 vCPUs (AMD EPYC).", "r²SCAN+rVV10 force constants in VASP, 4 runs (96 to 101 atoms): 1,055 to 1,913 s each on 16 vCPUs (AMD EPYC, Intel Xeon).", "r²SCAN+rVV10 elastic constants in VASP, with no result: 2,189 s on 16 vCPUs (AMD EPYC).", "HSE06 levels in VASP, 4 runs (96 to 101 atoms): 355 to 635 s each on 16 vCPUs (AMD EPYC).", "r²SCAN optical spectrum in VASP, 4 runs (96 to 101 atoms): 1,140 to 1,448 s each on 16 vCPUs (AMD EPYC, Intel Xeon).", "r²SCAN+rVV10 elastic constants in VASP, 5 runs (96 to 101 atoms): 1,337 to 2,913 s each on 16 vCPUs (AMD EPYC, Intel Xeon)."]}